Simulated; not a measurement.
{"formula": "Na3Li2RuO6", "space_group": "C2/m", "property": "electric field gradients and quadrupole couplings", "method": {"name": "r²SCAN", "program": "dft", "known_error": "In our tests on 74 crystals, none a known magnet or with a U, 83 quadrupole couplings lay typically 10% from the measured ones, but small ones can be far off, and in four salts with nearly degenerate d orbitals Fe's Mössbauer splittings were mostly 1.6 to 3 times too large."}, "notes": ["The gradients are for atoms at rest. Vzz is the tensor's principal value of largest size. A coupling is the size of eQVzz/h, for the isotope's tabulated quadrupole moment Q (Stone, IAEA, INDC(NDS)-0833, 2021). A site's number counts its element's sites in the structure's order.", "The gradients are those of the magnetic state, whose order, uneven filling of the orbitals or slight distortion can give a site a gradient or an asymmetry that the structure's symmetry forbids. Where it makes a site's atoms differ, the largest is given. An NQR line leaves out the hyperfine field of that order, which would split it.", "The remaining notes are on the crystal's structure and ground state.", "Without a U, r²SCAN can turn an insulating oxide or halide with moments into a metal.", "r²SCAN can give a metal moments that are too large, or that the real one lacks, and can choose the wrong order."], "caution": "Some of these results are doubtful; see the notes after them.", "values": {"sites": {"Na1": {"Vzz_1e21_V_per_m2": -1.55, "asymmetry": 0.81, "Vzz_axis": "at 38° to its shortest bond (to O)", "isotope": "23Na", "quadrupole_coupling_size_MHz": 3.9, "highest_NQR_line_MHz": 2.15}, "Na2": {"Vzz_1e21_V_per_m2": -1.16, "asymmetry": 0.12, "Vzz_axis": "along c", "isotope": "23Na", "quadrupole_coupling_size_MHz": 2.91, "highest_NQR_line_MHz": 1.46}, "Li": {"Vzz_1e21_V_per_m2": 0.04, "asymmetry": 0.41, "isotope": "7Li", "quadrupole_coupling_size_MHz": 0.041, "highest_NQR_line_MHz": 0.021}, "Ru": {"Vzz_1e21_V_per_m2": -4.12, "asymmetry": 0.73, "isotope": "101Ru", "quadrupole_coupling_size_MHz": 45.8, "highest_NQR_line_MHz": 12.7}, "O1": {"Vzz_1e21_V_per_m2": 2.96, "asymmetry": 0.03, "isotope": "17O", "quadrupole_coupling_size_MHz": 1.83, "highest_NQR_line_MHz": 0.549}, "O2": {"Vzz_1e21_V_per_m2": 4.68, "asymmetry": 0.3, "isotope": "17O", "quadrupole_coupling_size_MHz": 2.9, "highest_NQR_line_MHz": 0.855}}}, "structure": {"cell": {"a": 5.216, "b": 9.043, "c": 5.484, "beta": 108.36}, "sites": [["Na", "2a", 0, 0, 0], ["Na", "4g", 0, 0.3224, 0], ["Li", "4h", 0, 0.1693, 0.5], ["Ru", "2d", 0, 0.5, 0.5], ["O", "4i", 0.2727, 0, 0.7058], ["O", "8j", 0.2197, 0.349, 0.7057]], "relaxed_in": "r²SCAN", "starting_structure": "a calculated one from the Alexandria database"}, "ground_state": {"method": "r²SCAN", "program": "dft", "energy_above_hull_meV_per_atom": 25, "magnetic_order": "ferromagnetic"}, "notes_on_the_results": {"notes": ["At Li, Ru, O1 and O2, a coarser mesh of k-points may change the gradient by up to a quarter, or by 0.04 × 10²¹ V/m² where it is small.", "Where the asymmetry is near 1, Vzz's sign and axis say little.", "The remaining notes are on the crystal's structure and ground state.", "The ground state's Fermi level lies about 0.5 eV above a gap of about 0.3 eV, with 1 electron between them for every 12 atoms.", "The ground state leaves out spin–orbit coupling, which is strong on Ru, and can change or remove the moments, and with them the order and any gap."]}, "run_times": {"this_property": ["r²SCAN single point with electric field gradients, 2 runs (12 atoms, spin-polarised): 45 s (800 k-points) and 92 s (1,470 k-points) on 16 vCPUs (Intel Xeon)."]}}